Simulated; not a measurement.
{"formula": "Cs2TcIBr5", "space_group": "I4mm", "property": "band gap", "method": {"name": "HSE06, without phonons or spin–orbit coupling", "program": "dft", "known_error": "In our one test on a magnet of a 4d or 5d metal HSE06's gap was about 2 eV wider than the measured one, and in 44 magnetic insulators of 3d metals it missed by 0.7 eV on average."}, "notes": ["Whether the gap is direct is judged in the zone of the magnetic cell, which is twice as large as the crystal's primitive cell and folds its bands.", "Spin–orbit coupling, which is left out, may change this gap.", "The remaining notes are on the crystal's structure and ground state.", "r²SCAN+rVV10 can choose the wrong magnetic order, or give one to a crystal that really has none."], "structure": {"cell": {"a": 7.685, "c": 10.621}, "sites": [["Cs", "4b", 0, 0.5, 0], ["Tc", "2a", 0, 0, 0.2507], ["I", "2a", 0, 0, -0.0058], ["Br", "2a", 0, 0, 0.4899], ["Br", "8c", 0.2325, 0.2325, 0.2495]], "relaxed_in": "r²SCAN+rVV10", "starting_structure": "a calculated one from the Alexandria database"}, "values": {"band_gap_eV": 2.37, "gap_type": "direct", "least_direct_gap_eV": 2.37, "band_gap_with_spin_orbit_eV": null}, "ground_state": {"method": "r²SCAN+rVV10", "program": "dft", "energy_above_hull_meV_per_atom": 6, "band_gap_eV": 1.6, "band_gap_with_spin_orbit_eV": 1.39, "magnetic_order": "antiferromagnetic"}, "notes_on_the_results": {"notes": ["HSE06 with spin–orbit coupling isn't set up here for magnets. The change that the coupling makes in r²SCAN+rVV10 would leave a gap of 2.15 eV, but what it does to this partly filled shell there needn't hold in HSE06."]}, "run_times": {"this_property": ["HSE06 single point with band energies (18 atoms, 18 k-points, bands at 5 k-points, spin-polarised): 1.9 min on 16 vCPUs (Intel Xeon)."]}}